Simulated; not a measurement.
{"formula": "Sc6AlAs2Se3", "space_group": "C2/m", "property": "plasma frequency and Fermi velocity", "method": {"name": "r²SCAN", "program": "The DFT code and BoltzTraP2 26.3.1", "known_error": "In our tests on 28 metals, its plasma frequencies missed the measured ones by 13% in the median and were mostly too high, most of all in the magnets Fe and FeSn, at 1.7 and 2.6 times the measured."}, "notes": ["BoltzTraP2 interpolated the bands from 614 irreducible k-points. The sums over the Fermi surface are at 300 K, without spin–orbit coupling. The plasma frequency is Drude's, unscreened. All electrons are taken to have one mean free path λ, which isn't calculated. Correlations that make electrons heavier are left out."], "structure": {"cell": {"a": 17.07, "b": 3.821, "c": 7.907, "beta": 104.04}, "sites": [["Sc", "4i", 0.1658, 0, 0.0899], ["Sc", "4i", 0.1715, 0, 0.575], ["Sc", "4i", 0.4987, 0, 0.7459], ["Al", "2a", 0, 0, 0], ["As", "4i", 0.3337, 0, 0.6666], ["Se", "2c", 0, 0, 0.5], ["Se", "4i", 0.3319, 0, 0.1695]], "relaxed_in": "r²SCAN", "starting_structure": "a calculated one from the Alexandria database"}, "values": {"plasma_frequency_eV": 3.11, "rms_fermi_velocity_1e5_m_per_s": 5.05, "resistivity_times_mean_free_path_1e-16_ohm_m2": 26.6, "lowest_plasma_frequency_eV": 2.88, "highest_plasma_frequency_eV": 3.28, "resistivity_times_mean_free_path_along_best_axis_1e-16_ohm_m2": 23.8, "resistivity_times_mean_free_path_along_worst_axis_1e-16_ohm_m2": 30.9}, "ground_state": {"method": "r²SCAN", "program": "dft", "energy_above_hull_meV_per_atom": 78, "magnetic_order": "none"}, "notes_on_the_results": {"notes": ["The plasma frequency is 3.28 eV at 27° from [101], 3.15 along b and 2.88 at 14° from [10−1], with a root mean square of 3.11. On their own k-mesh, these sums have 0.30 states per eV and atom at the Fermi level.", "The resistivity times λ is 23.8 × 10⁻¹⁶ Ω m² at 16° from the normal to the ab plane, 26.1 along b and 30.9 at 16° from a, with a harmonic mean of 26.6."]}, "run_times": {"this_property": ["r²SCAN single point with band energies, 5 runs (12 atoms, 200 k-points): from 13 s (bands at 86 k-points) to 28 s (bands at 614 k-points) on 16 vCPUs, summing to 1.7 min.", "BoltzTraP2, band interpolation and Boltzmann transport, 3 runs (12 atoms, 5 bands): from 3 s (86 irreducible k-points) to 4 s (614 irreducible k-points) on 4 vCPUs (Intel Xeon), summing to 10 s.", "Together these used 28 vCPU-minutes."]}}